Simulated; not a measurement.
{"kind": "the pinning of a ferroelectric domain wall by a point defect", "material": "AlN", "phase": "wurtzite (P6₃mc), whose non-polar parent has flat hexagonal layers. That phase is assumed, and needn't be the stable one, nor switch in practice", "condition": "on its own relaxed lattice", "wall": "180° wall on (21-30), an IDB* with a kink every 2½ cells, whose step moves those kinks", "defect": "Hf in place of Al, with a charge of +1", "site": "at (0.333, 0.667, 0) of the non-polar parent's cell", "method": "Plane-wave PAW DFT at 0 K, with no applied field and no zero-point energy, in our DFT code, whose builds are named with the runs below. The main method is r²SCAN+rVV10, on whose forces the structures were relaxed. The periodic cell has 324 sites and two walls, and is 27 Å long. Its vectors are held at the clean cell's, midway through a step. The defect repeats every 8.2 Å along the wall, one to 123 Å², and every energy is for that area. A uniform background balances its charge, with no correction. Its images make a charged sheet, whose field can attract a wall that is more polarisable than a domain. One wall was put at 8 places, 1.0 Å apart. At each, the defect began on its own site, wherever the switching had carried that, and its diffusion wasn't searched. Deep in a domain the defect lies 8.5 Å or more from either wall. Each time DFT relaxed it, the learned potential PET-MAD then relaxed 11 shaken copies, and DFT tried the lowest other forms that it found, and those from the wall's other places, if any. A wall's stated distance leaves out any slide or lean of under a fifth of a step. At its lowest place, the host's moves and any empty site count from a clean cell whose wall lies only about there, which can shift them by 0.1 Å or more. A climbing elastic band joins each place to the next. It began on the clean wall's path, and on another too where PET-MAD found a lower one from other orders of the moving rows. The values in r²SCAN, PBEsol, LDA and HSE06 are single points on the main method's structures, stretched to each one's own lattice, which tend to agree better than separate relaxations would. Our DFT code's energies are on a shifted 2×2×1 k-mesh, at a cutoff of 540 eV (510 in HSE06). Its search for lower electronic states was on for each of those points, which were closed shells, without spin.", "numerical_checks": "For 55 cases in AlN, GaN and ZnO, a cell of 1.5 or 2 times the area, with longer columns, changed 54 bindings by 0.012 eV on average (7% of their mean size, and 0.15 eV at most, though some under 0.04 eV rose by half or more), and one by 0.22 eV, or 46% (GaN's N vacancy with a charge of +3, which took another form in the wider cell). But the barrier through the defect, less the clean wall's, fell in 46 of the 47 that have one, on average by about 100% of its mean size, and in nine enough to change its sign. For three defects in PbTiO₃, at 2.25 times the area, those two changes were 27% and 87%. For six at HfO₂'s Pbca wall, at twice the area, they were 7% and 104%, and for a charged vacancy the second changed sign. At another of HfO₂'s (010) walls three bindings fell by 8 to 38%, most for a charged vacancy that had held the wall partway through a step. So barriers, and such bindings, hold only for the cell that is named. Other walls of fluorites, and the niobates, hadn't been compared so. In 16 cases VASP's bindings on the same structures differed by 4% on average. Three times as many shaken copies changed none of 15 defects in AlN, HfO₂ and PbTiO₃ by over 1 meV, but shakes can miss a lower form altogether. Only fluorites can have had such starts, and the method says if they did. ", "series": ["The 180° wall on (21-30), an IDB* with a kink every 2½ cells, whose step moves those kinks, in AlN, on its own relaxed lattice, with a defect at (0.333, 0.667, 0) of the non-polar parent's cell, in a supercell of 324 sites, changing the defect", "The 180° wall on (21-30), an IDB* with a kink every 2½ cells, whose step moves those kinks, in AlN, with Hf in place of Al, with a charge of +1, at (0.333, 0.667, 0) of the non-polar parent's cell, changing the cell's width"], "lab_check": "No measured barrier or binding energy was found, nor any directly measured wall energy, so those are unchecked. The main method met five of six marks on walls' structure and gap, which were set beforehand. At GaN's (10-10) wall one domain's Ga layers lie 7.5 pm along c from the other's N layers, against a measured 8 ± 1 (7% less), and the wall expands by 4.7 pm, against 0 ± 4, which is the miss (1.7% of the planes' spacing; Labat et al., doi:10.1021/acsnano.5b03857). That plane is lower than (11-20), as is seen. The gap there is unchanged within 0.4%, where luminescence suggests a fall of 0.55% (arXiv:1607.04036). That met its mark only barely, so small changes of a gap shouldn't be trusted. In GaN with 31% Sc, the steps between facing columns are 2% larger for the metals, and 15% smaller for N, than those imaged in a film that its authors modelled at that share (arXiv:2312.08645).", "frame": "The wall lies in the xy plane, with the domain A above it and B below, and a step moves it upwards, so that B grows. From the non-polar parent, A's cations are shifted against its anions towards +x, and B's towards −x, and at a 90° wall both towards +z as well. A row is a line of atoms along x.", "meanings": "The binding energy is how far the lowest of the wall's places lies below the defect deep in the domain that it prefers. It's about zero or negative for a defect that repels the wall. The highest climb is the largest rise from any place to a later one as the wall passes, where steps beyond those calculated are taken to have the clean barrier.", "binding_energy_eV": {"r²SCAN+rVV10": 0.039, "r²SCAN": 0.031, "PBEsol": 0.06, "LDA": 0.062, "HSE06": 0.055}, "energy_deep_in_B_less_that_deep_in_A_eV": {"r²SCAN+rVV10": 0.0, "r²SCAN": 0.0, "PBEsol": 0.0, "LDA": 0.0, "HSE06": 0.0}, "clean_wall's_barrier_eV": {"r²SCAN+rVV10": 1.518, "r²SCAN": 1.519, "PBEsol": 1.397, "LDA": 1.448, "HSE06": 1.497}, "barrier_of_the_step_through_the_defect_upwards_and_downwards_eV": {"r²SCAN+rVV10": [1.06, 1.067], "r²SCAN": [1.064, 1.071], "PBEsol": [0.979, 0.986], "LDA": [1.012, 1.019], "HSE06": [1.03, 1.038]}, "highest_climb_to_pass_the_defect_upwards_and_downwards_eV": {"r²SCAN+rVV10": [1.558, 1.558], "r²SCAN": [1.551, 1.551], "PBEsol": [1.456, 1.456], "LDA": [1.51, 1.51], "HSE06": [1.552, 1.552]}, "agreement": "The methods agree on the sign of the defect's binding energy to the wall, and span 50% of the largest value. The methods agree on the sign of the barrier of the step through the defect, as the mean of its two directions, less the clean wall's, and span 10% of the largest value. The methods agree on the sign of the highest climb to pass the defect, in the harder direction, less the clean wall's barrier, and span 48% of the largest value.", "as_the_wall_passes": {"states": ["defect deep in A", "wall 3.4 Å below the defect", "top of band 1", "wall 2.4 Å below the defect", "top of band 2", "wall 1.4 Å below the defect", "top of band 3", "wall 0.3 Å below the defect", "top of band 4", "wall 0.7 Å above the defect", "top of band 5", "wall 1.7 Å above the defect", "top of band 6", "wall 2.7 Å above the defect", "top of band 7", "wall 3.7 Å above the defect", "defect deep in B"], "energies_eV": {"r²SCAN+rVV10": [0.0, -0.005, 1.502, 0.013, 1.486, -0.019, 1.448, -0.032, 1.028, -0.04, 1.4, -0.017, 1.493, 0.01, 1.47, -0.009, 0.0], "r²SCAN": [0.0, -0.005, 1.501, 0.012, 1.493, -0.012, 1.455, -0.024, 1.039, -0.032, 1.398, -0.017, 1.49, 0.008, 1.468, -0.01, 0.0], "PBEsol": [0.0, -0.002, 1.38, 0.004, 1.346, -0.032, 1.316, -0.053, 0.926, -0.06, 1.273, -0.029, 1.364, 0.001, 1.353, -0.007, 0.0], "LDA": [0.0, -0.003, 1.431, 0.006, 1.393, -0.035, 1.36, -0.055, 0.957, -0.062, 1.324, -0.027, 1.416, 0.003, 1.403, -0.007, 0.0], "HSE06": [0.0, -0.004, 1.477, 0.008, 1.452, -0.032, 1.412, -0.047, 0.983, -0.055, 1.367, -0.023, 1.465, 0.005, 1.445, -0.008, 0.0]}}, "in_r²SCAN+rVV10": {"clean_wall_energy_mJ_per_m2": 292, "single_domain": {"lattice_Å": {"a": 3.104, "c": 4.973}, "change_of_polarisation_as_the_wall_passes_by_Berry_phases_µC_per_cm2": 269.7}, "deep_in_A": {"Hf in place of Al": {"distances_to_the_nearest_counter_ions_Å": [2.02, 2.02, 2.02, 2.04, 2.91], "Bader_charge": 2.34}, "furthest_move_of_a_host_atom": "N, by 0.16 Å"}, "deep_in_B": {"Hf in place of Al": {"distances_to_the_nearest_counter_ions_Å": [2.02, 2.02, 2.02, 2.04, 2.92], "Bader_charge": 2.34}, "furthest_move_of_a_host_atom": "N, by 0.16 Å"}, "at_the_lowest_of_the_wall's_places": {"Hf in place of Al": {"distances_to_the_nearest_counter_ions_Å": [2.0, 2.02, 2.02, 2.08, 2.74], "Bader_charge": 2.35}, "furthest_move_of_a_host_atom": "N, by 0.19 Å"}}, "from_the_last_filled_level_to_the_first_empty_one_on_the_k-mesh_deep_in_A_deep_in_B_and_at_the_lowest_place_eV": {"about": "The charged sheet bends the bands across this cell, which can narrow these by 1 eV or more, and in a squat cell its images can widen them. So they're neither the crystal's gap nor a lone defect's level.", "r²SCAN+rVV10": [4.52, 4.53, 4.17], "HSE06": [5.37, 5.37, 5.03], "with_the_walls_and_no_defect": {"r²SCAN+rVV10": 5.4, "HSE06": 6.16}}, "structure_in_r²SCAN+rVV10": {"about": "The atoms within 3.9 Å of the defect at the lowest of the wall's places, in Å from it.", "atoms": ["Hf 0.000 0.000 0.000", "N 0.440 1.921 0.362", "N -0.093 -1.298 1.547", "N 0.453 -0.647 -1.862", "N -2.077 -0.010 -0.004", "N 2.736 -0.006 -0.004", "Al -2.037 -1.246 1.463", "Al 2.351 -0.615 -1.768", "Al 2.377 1.813 0.348", "Al -0.199 2.991 -1.034", "Al -0.197 -2.392 -2.095", "Al -0.194 0.591 -3.129", "Al -2.679 1.748 0.323", "Al 0.498 -3.004 1.118", "Al -2.689 -0.610 -1.709", "Al 0.530 2.372 2.183", "Al 0.511 -0.619 3.187", "Al 2.961 -1.232 1.452", "N 0.391 -3.489 -0.705", "N 0.401 2.332 -2.703", "N -0.086 1.144 3.443", "N -2.077 2.919 -1.015", "N -2.084 0.570 -3.048", "N -2.082 -2.359 -2.037"]}, "run_times": ["r²SCAN+rVV10 relaxation of the unit cell in our DFT code, with starts or steps proposed by the learned potential PET-MAD, and its Berry phases (4 atoms): 26 s on 8 vCPUs (AMD EPYC).", "r²SCAN+rVV10 relaxations and elastic bands of a clean wall in our DFT code, with starts or steps proposed by the learned potential PET-MAD (108 atoms): 710 s on 8 vCPUs (AMD EPYC).", "r²SCAN+rVV10 single points in our DFT code, with a search for lower electronic states (108 atoms): 142 s on 8 vCPUs (AMD EPYC).", "r²SCAN+rVV10 relaxations and elastic bands of the clean wall in the defect's cell, in our DFT code, with starts or steps proposed by the learned potential PET-MAD (324 atoms): 7,435 s on 16 vCPUs (AMD EPYC).", "r²SCAN+rVV10 relaxations of the defect with the wall at one place, in our DFT code, with starts or steps proposed by the learned potential PET-MAD, 10 runs (324 atoms): 210 to 591 s each on 16 vCPUs (AMD EPYC, AMD EPYC 9755, Intel Xeon).", "r²SCAN+rVV10 relaxations in our DFT code, where the defect's forms at the wall's places differed, from each other's: 5 s on 16 vCPUs (AMD EPYC 9755).", "r²SCAN+rVV10 elastic bands of one step of the wall, in our DFT code, with starts or steps proposed by the learned potential PET-MAD, 7 runs (324 atoms): 1,186 to 6,414 s each on 16 vCPUs (AMD EPYC, AMD EPYC 9755, Intel Xeon).", "r²SCAN+rVV10 single points in our DFT code, with a search for lower electronic states, 2 runs (324 atoms): 766 to 3,724 s each on 16 vCPUs (AMD EPYC, Intel Xeon).", "r²SCAN relaxation of the unit cell in our DFT code, with starts or steps proposed by the learned potential PET-MAD, and its Berry phases (4 atoms): 22 s on 8 vCPUs (AMD EPYC).", "r²SCAN single points in our DFT code, with a search for lower electronic states, 2 runs (324 atoms): 575 to 2,355 s each on 16 vCPUs (AMD EPYC).", "PBEsol relaxation of the unit cell in our DFT code, with starts or steps proposed by the learned potential PET-MAD, and its Berry phases (4 atoms): 20 s on 8 vCPUs (AMD EPYC).", "PBEsol single points in our DFT code, with a search for lower electronic states, 2 runs (324 atoms): 520 to 664 s each on 16 vCPUs (AMD EPYC).", "LDA relaxation of the unit cell in our DFT code, with starts or steps proposed by the learned potential PET-MAD, and its Berry phases (4 atoms): 17 s on 8 vCPUs (AMD EPYC).", "LDA single points in our DFT code, with a search for lower electronic states, 2 runs (324 atoms): 422 to 904 s each on 16 vCPUs (AMD EPYC, Intel Xeon).", "HSE06 relaxation of the unit cell in our DFT code, with starts or steps proposed by the learned potential PET-MAD (4 atoms): 19 s on 8 vCPUs (AMD EPYC).", "HSE06 single points in our DFT code, with a search for lower electronic states (324 atoms): 206 s on one H200.", "HSE06 single points in our DFT code, with a search for lower electronic states (324 atoms): 16,658 s on 16 vCPUs (AMD EPYC)."]}